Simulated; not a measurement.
{"material": "amorphous SiO₂/largely crystalline HfO₂ with an oxide layer of 50% Y and 50% Zr", "family": "dipole layers between amorphous silica and largely crystalline hafnia", "design": {"dopant": "Y", "codopant": "Zr", "share": 50}, "added_cations_1e14_per_cm2": {"Y": 3.63, "Zr": 3.63}, "method": "Learned potentials made this structure. NEP89 quenched the two films, and PET-MAD relaxed them, and then, with every mass set to 25 u, melted the middle of the stack at 5000 K, held it at 3200 K for 4.5 ps, cooled it to 1400 K in 9 ps and then to 100 K, and relaxed it. r²SCAN at 500 eV (PAW, Γ point, dipole correction) then relaxed it for up to 12 steps, towards 0.12 eV/Å. Atoms tagged 0 stayed where the potentials put them, and those tagged 2 moved as one body. The undoped stacks' and crystalline oxides' values were calculated beforehand in the DFT code, with the same PAW files. A threshold shift is the vacuum step of a blank, which is the same stack with a layer of HfO₂, less this stack's.", "check_against_measurements": "This method missed its check: for six elements, differences between mean shifts were 0.32 V off, where 0.25 was allowed and predicting no change gives 0.44. That supports a large change's direction, and not its size. The other quantities are unchecked. Measured with Y alone, in other stacks: −0.14 V for 0.1 nm of its oxide, and −0.22 V for 0.7 nm (Zheng et al., IEEE Transactions on Electron Devices, 2022). No measured shift was compared for Zr.", "limits": "There is no silicon channel, gate metal or fixed charge, and the layer was put at the interface by hand. The potentials have no explicit long-range electrostatics. PET-MAD's energies favour large dipoles more than r²SCAN's do, so it probably exaggerates differences between layers. The slab's free faces can set its gap. The melt's height is fixed by an assumed volume for each oxide, which the added thickness mostly repeats.", "note": "This is one small glass. Its step scatters from glass to glass by 0.6 to 1.2 V, depending on the layer, so only the mean of many is a prediction. A state's shares are as the DFT code divides it among the atoms, and another division would give other shares.", "zero_of_the_shifts": "The blank only adds HfO₂ to HfO₂, which should shift nothing, yet its vacuum step lies 0.26 ± 0.05 V from that of the stack with no layer, for an unknown cause. So the zero of these shifts is unsure by about that much, and those from the blank were mostly more negative than the measured ones.", "threshold_shift_of_all_cells_V": {"mean": -0.286, "standard_error": 0.068, "cells": 128, "mean_from_the_stack_with_no_layer": -0.021}, "r2SCAN": {"vacuum_step_hafnia_less_silica_eV": -1.959, "slab_gap_eV": 4.174, "highest_filled_state_shares": {"O": 0.96, "Si": 0.01, "Hf": 0.03, "Zr": 0.0, "Y": 0.0}, "lowest_empty_state_shares": {"O": 0.35, "Si": 0.0, "Hf": 0.22, "Zr": 0.42, "Y": 0.01}, "threshold_shift_V": 0.169, "largest_force_left_eV_per_angstrom": 0.094, "dopants": {"Y": {"effective_coordination_number": 5.21, "oxygen_bond_angstrom": 2.234, "share_of_its_oxygens_on_Si": 0.28, "share_of_its_oxygens_on_Hf": 0.78}, "Zr": {"effective_coordination_number": 5.53, "oxygen_bond_angstrom": 2.106, "share_of_its_oxygens_on_Si": 0.3, "share_of_its_oxygens_on_Hf": 0.7}}, "Si_O_Si_bridges": 43, "oxygens_on_one_Si": 11, "O_O_bonds": 0}, "structure_from_the_learned_potentials": {"cell_angstrom": [10.5, 10.5, 29.0], "elements": "O O Si O Si O Si O O O O Si O Si O O Si O O O O O O Si O O O O Si O O O Si Si Si O O Si O O Si O Si O O Si Si O O Si O Si Si O Si Si O O O O O O O O O O O Si O O Si Si Hf O O Hf O Hf Hf O O O O O O Hf O Hf O O O O O Hf Hf O Hf Hf O O Hf Hf O O Hf Hf Hf O O Hf O Hf O O O O O O Hf Hf O O O Hf O Hf O O O O O O O O O O O O Hf O O O Hf Hf Zr Zr O O O Y O O O Y Y O O O O Zr O O Zr O O Y", "tags": "1110001100010010101011111100111101111010010011000101000010111001101101012222221122122222112122221221112112112121112222121212112111211111211211211111111111111111111111", "positions_angstrom": [[7.276, 3.086, 10.481], [3.359, 5.869, 9.568], [9.239, 5.056, 12.185], [10.055, 2.446, 9.011], [4.059, 4.326, 6.061], [10.076, 6.903, 7.853], [2.168, 7.854, 11.117], [7.81, 1.349, 12.368], [9.13, 8.247, 5.975], [6.52, 6.773, 7.816], [8.006, 0.011, 5.907], [3.394, 10.426, 11.768], [5.602, 4.932, 5.996], [1.937, 6.441, 5.754], [1.3, 7.433, 9.804], [5.473, 0.71, 6.644], [4.702, 6.492, 10.24], [7.048, 4.171, 8.048], [6.259, 7.083, 11.9], [9.766, 10.467, 7.76], [8.934, 0.349, 10.205], [5.328, 7.848, 9.596], [3.9, 0.986, 10.641], [3.82, 1.922, 9.334], [5.258, 2.576, 8.981], [8.811, 6.618, 12.258], [3.003, 5.303, 5.216], [2.064, 6.485, 7.379], [8.661, 0.1, 11.781], [8.128, 4.013, 12.75], [1.089, 4.515, 9.08], [3.73, 7.201, 11.419], [3.913, 1.186, 6.488], [7.742, 7.639, 11.565], [6.276, 3.766, 9.419], [4.607, 9.649, 12.491], [1.423, 7.559, 12.48], [9.46, 9.825, 6.27], [5.649, 5.127, 10.139], [7.665, 1.368, 8.101], [1.809, 9.397, 6.011], [7.963, 7.701, 9.939], [6.841, 5.403, 6.993], [6.835, 9.361, 8.02], [7.889, 9.178, 12.056], [0.158, 3.585, 10.057], [6.793, 7.977, 8.875], [0.389, 10.054, 5.486], [3.007, 0.001, 5.778], [6.345, 6.245, 15.671], [3.948, 2.685, 5.769], [2.71, 4.567, 8.923], [1.074, 7.456, 8.214], [0.328, 6.162, 5.448], [9.141, 1.09, 8.776], [9.542, 6.713, 6.326], [2.224, 3.42, 13.972], [3.537, 4.511, 7.542], [5.719, 2.945, 12.658], [0.76, 3.724, 16.602], [9.575, 4.651, 10.647], [3.166, 1.264, 7.933], [1.465, 8.93, 7.574], [0.812, 2.986, 11.494], [2.472, 9.421, 10.886], [2.218, 7.992, 5.249], [10.041, 10.471, 12.576], [7.196, 2.825, 12.084], [8.254, 5.712, 6.213], [2.986, 3.219, 9.793], [6.946, 0.243, 7.15], [0.814, 3.351, 13.124], [9.751, 8.916, 23.347], [2.747, 2.419, 21.778], [7.996, 4.823, 23.774], [8.0, 1.009, 22.259], [9.745, 2.421, 21.775], [4.498, 1.009, 22.262], [4.525, 5.401, 18.52], [6.238, 1.61, 17.926], [2.748, 7.667, 21.762], [0.999, 10.061, 23.779], [1.075, 1.062, 15.933], [8.002, 10.065, 23.78], [9.749, 5.14, 21.959], [6.25, 8.918, 23.351], [6.248, 10.394, 21.97], [1.001, 6.254, 22.242], [7.911, 1.46, 15.862], [7.947, 1.269, 20.067], [4.496, 10.064, 23.785], [0.917, 6.358, 16.171], [9.754, 7.667, 21.759], [2.75, 3.672, 23.36], [6.248, 3.676, 23.355], [7.997, 2.379, 23.731], [2.835, 2.626, 19.663], [9.747, 3.673, 23.357], [9.75, 10.394, 21.963], [9.826, 9.159, 17.738], [6.51, 2.893, 16.351], [1.196, 5.381, 17.978], [4.5, 2.377, 23.735], [4.468, 1.409, 20.147], [6.194, 8.133, 19.715], [0.999, 1.008, 22.257], [7.935, 5.348, 18.36], [1.054, 6.534, 19.971], [0.999, 7.618, 23.718], [9.734, 7.856, 19.639], [0.999, 4.817, 23.775], [2.47, 2.641, 16.31], [4.477, 3.873, 19.888], [4.415, 8.958, 19.49], [6.249, 5.14, 21.954], [8.002, 7.625, 23.713], [6.244, 2.42, 21.775], [2.751, 5.137, 21.961], [2.659, 7.986, 19.684], [8.0, 6.258, 22.24], [2.513, 9.232, 17.76], [4.5, 4.821, 23.776], [8.244, 6.461, 20.151], [2.749, 8.916, 23.35], [1.02, 1.272, 20.068], [9.745, 2.564, 19.716], [0.995, 2.374, 23.732], [4.307, 6.523, 20.191], [9.818, 1.44, 17.966], [6.122, 9.093, 17.553], [6.251, 7.67, 21.761], [2.448, 0.505, 12.982], [0.806, 3.814, 19.366], [2.96, 4.096, 17.829], [6.124, 4.122, 17.97], [9.769, 6.358, 18.129], [4.503, 7.624, 23.713], [6.219, 4.689, 15.155], [6.167, 2.612, 19.664], [2.749, 10.392, 21.966], [4.44, 2.743, 15.718], [2.565, 1.516, 17.981], [4.5, 6.256, 22.24], [0.816, 0.153, 14.006], [4.927, 7.83, 13.271], [1.028, 0.002, 18.25], [0.487, 8.879, 14.871], [4.972, 6.469, 16.595], [7.752, 6.417, 16.487], [4.416, 4.039, 13.851], [8.111, 3.766, 19.629], [2.9, 6.702, 18.068], [3.878, 6.15, 13.807], [7.817, 0.068, 18.027], [1.998, 7.163, 14.472], [8.443, 3.804, 16.835], [7.992, 9.025, 19.645], [3.732, 8.548, 15.09], [6.287, 6.478, 18.692], [9.711, 2.427, 16.053], [0.922, 9.132, 19.814], [6.399, 7.448, 14.603], [4.299, 8.465, 16.971], [0.056, 4.824, 13.165], [10.42, 2.265, 14.002], [9.677, 7.613, 16.181]]}, "structure_after_r2SCAN": {"cell_angstrom": [10.5, 10.5, 29.0], "elements": "O O Si O Si O Si O O O O Si O Si O O Si O O O O O O Si O O O O Si O O O Si Si Si O O Si O O Si O Si O O Si Si O O Si O Si Si O Si Si O O O O O O O O O O O Si O O Si Si Hf O O Hf O Hf Hf O O O O O O Hf O Hf O O O O O Hf Hf O Hf Hf O O Hf Hf O O Hf Hf Hf O O Hf O Hf O O O O O O Hf Hf O O O Hf O Hf O O O O O O O O O O O O Hf O O O Hf Hf Zr Zr O O O Y O O O Y Y O O O O Zr O O Zr O O Y", "tags": "1110001100010010101011111100111101111010010011000101000010111001101101012222221122122222112122221221112112112121112222121212112111211111211211211111111111111111111111", "positions_angstrom": [[7.246, 3.043, 10.459], [3.424, 5.872, 9.631], [9.146, 5.024, 12.134], [10.055, 2.446, 9.011], [4.059, 4.326, 6.061], [10.076, 6.903, 7.853], [2.128, 7.933, 11.084], [7.675, 1.273, 12.333], [9.13, 8.247, 5.975], [6.52, 6.773, 7.816], [8.006, 0.011, 5.907], [3.318, 10.508, 11.707], [5.602, 4.932, 5.996], [1.937, 6.441, 5.754], [1.29, 7.43, 9.797], [5.473, 0.71, 6.644], [4.776, 6.542, 10.327], [7.048, 4.171, 8.048], [6.076, 7.006, 11.77], [9.766, 10.467, 7.76], [8.884, 0.316, 10.186], [5.318, 7.886, 9.564], [3.881, 1.045, 10.61], [3.8, 1.967, 9.3], [5.24, 2.598, 8.942], [8.631, 6.557, 12.278], [3.003, 5.303, 5.216], [2.064, 6.485, 7.379], [8.532, 0.037, 11.739], [8.104, 3.928, 12.723], [1.093, 4.568, 9.062], [3.678, 7.32, 11.394], [3.913, 1.186, 6.488], [7.601, 7.58, 11.539], [6.266, 3.77, 9.405], [4.543, 9.753, 12.429], [1.36, 7.662, 12.443], [9.46, 9.825, 6.27], [5.68, 5.121, 10.149], [7.665, 1.368, 8.101], [1.809, 9.397, 6.011], [7.941, 7.644, 9.944], [6.841, 5.403, 6.993], [6.835, 9.361, 8.02], [7.72, 9.125, 12.025], [0.135, 3.632, 10.002], [6.793, 7.977, 8.875], [0.389, 10.054, 5.486], [3.007, 0.001, 5.778], [6.206, 6.356, 15.488], [3.948, 2.685, 5.769], [2.728, 4.625, 8.929], [1.074, 7.456, 8.214], [0.328, 6.162, 5.448], [9.141, 1.09, 8.776], [9.542, 6.713, 6.326], [2.12, 3.459, 13.908], [3.537, 4.511, 7.542], [5.668, 2.953, 12.647], [0.602, 3.815, 16.395], [9.514, 4.668, 10.594], [3.166, 1.264, 7.933], [1.465, 8.93, 7.574], [0.795, 3.032, 11.426], [2.391, 9.504, 10.834], [2.218, 7.992, 5.249], [9.896, 10.392, 12.555], [7.13, 2.773, 12.052], [8.254, 5.712, 6.213], [2.972, 3.255, 9.781], [6.946, 0.243, 7.15], [0.732, 3.387, 13.034], [9.57, 9.083, 23.126], [2.567, 2.586, 21.557], [7.816, 4.99, 23.553], [7.819, 1.176, 22.038], [9.565, 2.588, 21.554], [4.318, 1.176, 22.041], [4.342, 5.52, 18.303], [6.088, 1.728, 17.72], [2.567, 7.834, 21.541], [0.819, 10.228, 23.558], [0.921, 1.136, 15.809], [7.822, 10.232, 23.559], [9.569, 5.306, 21.738], [6.069, 9.085, 23.13], [6.067, 10.56, 21.749], [0.82, 6.421, 22.021], [7.763, 1.566, 15.66], [7.771, 1.418, 19.855], [4.315, 10.231, 23.564], [0.669, 6.41, 15.967], [9.574, 7.834, 21.538], [2.569, 3.839, 23.139], [6.068, 3.842, 23.134], [7.816, 2.546, 23.51], [2.684, 2.742, 19.451], [9.567, 3.84, 23.136], [9.57, 10.56, 21.742], [9.655, 9.27, 17.536], [6.362, 3.002, 16.148], [1.005, 5.494, 17.761], [4.32, 2.544, 23.514], [4.294, 1.53, 19.927], [6.11, 8.254, 19.485], [0.819, 1.175, 22.036], [7.77, 5.474, 18.176], [0.89, 6.677, 19.76], [0.818, 7.785, 23.497], [9.584, 8.023, 19.414], [0.819, 4.984, 23.554], [2.329, 2.76, 16.119], [4.312, 3.995, 19.669], [4.29, 9.008, 19.145], [6.069, 5.307, 21.733], [7.821, 7.792, 23.492], [6.064, 2.587, 21.554], [2.57, 5.304, 21.74], [2.487, 8.092, 19.448], [7.819, 6.425, 22.019], [2.356, 9.35, 17.538], [4.32, 4.988, 23.555], [8.047, 6.657, 19.936], [2.568, 9.082, 23.129], [0.844, 1.424, 19.858], [9.572, 2.688, 19.501], [0.814, 2.541, 23.511], [4.071, 6.628, 19.972], [9.65, 1.555, 17.768], [6.076, 9.178, 17.365], [6.07, 7.837, 21.54], [2.361, 0.593, 12.907], [0.584, 3.96, 19.133], [2.787, 4.208, 17.621], [5.961, 4.243, 17.76], [9.596, 6.496, 17.944], [4.322, 7.791, 23.492], [6.078, 4.811, 14.97], [6.012, 2.753, 19.439], [2.568, 10.559, 21.745], [4.305, 2.881, 15.55], [2.421, 1.624, 17.789], [4.319, 6.423, 22.02], [0.72, 0.208, 13.904], [4.779, 7.948, 13.211], [0.887, 0.133, 18.013], [0.413, 8.966, 14.811], [4.852, 6.632, 16.415], [7.592, 6.506, 16.326], [4.301, 4.134, 13.672], [7.934, 3.908, 19.447], [2.713, 6.814, 17.812], [3.759, 6.241, 13.758], [7.689, 0.203, 17.818], [1.892, 7.256, 14.427], [8.293, 3.9, 16.664], [7.865, 9.205, 19.471], [3.628, 8.683, 14.942], [6.104, 6.564, 18.537], [9.552, 2.529, 15.871], [0.772, 9.272, 19.594], [6.34, 7.548, 14.407], [4.202, 8.633, 16.836], [-0.021, 4.854, 13.094], [10.324, 2.285, 13.849], [9.481, 7.728, 15.971]]}, "run_times": ["melt and quench of 2 cells with the learned potential PET-MAD, 64 runs (166 atoms): 2,063 to 6,118 s each on 4 vCPUs (AMD EPYC, Intel Xeon).", "r²SCAN relaxation, 128 runs (166 atoms): 125 to 1,102 s each on 16 vCPUs (AMD EPYC, Intel Xeon).", "HSE06 single point, 4 runs (166 atoms): 423 to 1,475 s each on 16 vCPUs (AMD EPYC, Intel Xeon)."]}